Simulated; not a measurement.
{"formula": "Mg2Co3CrS8", "space_group": "R-3m", "property": "magnetic ground state among collinear orders", "method": {"name": "r²SCAN", "program": "dft", "known_error": "On insulators without a U in our tests, it told rightly whether a magnet has a net moment or is an antiferromagnet in 124 of 135, missed measured ordered moments by 0.4 μB on average, and gave an order to 9 of 22 that really have none. Its competing phases and elements may have used any of our builds. Put on one zero, their energies agreed within 0.13 meV per atom in nine of ten, but about one magnetic run in fifty ended in another state."}, "notes": ["The moments are spins alone, and a site's is that within a sphere whose radius is about 0.4 of its atom's shortest bond.", "A label such as S2 counts that element's sites, in the structure's order."], "caution": "Some of these results are doubtful; see the notes after them.", "values": {"magnetic_order": "antiferromagnetic", "kind_of_order_is_decided_in_this_method": true, "net_moment_μB_per_formula_unit": 0.0, "site_moments_μB": {"Cr": [2.69, -2.69], "S2": [0.03, -0.03]}, "list_of_orders": [{"order": "the ground state's order (spins opposed in none of the Cr–Cr pairs at 6.97 Å and all at 6.99 Å)", "energy_meV_per_magnetic_atom": -15.4}, {"order": "spins opposed in 2/3 of the Cr–Cr pairs at 6.97 Å and 2/3 at 6.99 Å", "energy_meV_per_magnetic_atom": -11.4}, {"order": "spins opposed in 2/3 of the Cr–Cr pairs at 6.97 Å and 1/3 at 6.99 Å", "energy_meV_per_magnetic_atom": -6.6}, {"order": "parallel spins", "energy_meV_per_magnetic_atom": 0}]}, "structure": {"cell": {"a": 6.966, "c": 17.15}, "sites": [["Mg", "6c", 0, 0, 0.3749], ["Co", "9d", 0.5, 0, 0.5], ["Cr", "3a", 0, 0, 0], ["S", "6c", 0, 0, 0.2322], ["S", "18h", 0.1481, 0.8519, 0.0926]], "relaxed_in": "r²SCAN", "starting_structure": "a calculated one from the Materials Project"}, "ground_state": {"method": "r²SCAN", "program": "dft", "energy_above_hull_meV_per_atom": 74}, "notes_on_the_results": {"notes": ["By their coarse meshes of k-points, the list's energies can be several meV off.", "Spins are parallel out to 6.97 Å, and opposed in all of the Cr–Cr pairs at 6.99 Å and in all at 9.87 Å. The spins form alternating (001) layers, 5.7 Å apart. With its spins parallel, the net moment is 3.00 μB per formula unit, which counts the spin outside the spheres too.", "This is the lowest state found from ten collinear starts. The list's distances and energies, per Cr, are from rougher runs with fewer k-points, on the structure relaxed from parallel spins. With the full k-points, and relaxed only where that promised a gain, this state lies 15.1 meV per Cr below parallel spins. Relaxing this order promised next to no gain, so its structure is the one to which the parallel start relaxed. The list leaves out the state without moments, which lies at +2318.", "Without a U, the gap in r²SCAN of a compound with moments on an open d shell can be several times too narrow."]}}